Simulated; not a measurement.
{"formula": "Na2Fe(PO4)F", "space_group": "Pbcn", "property": "band gap", "method": {"name": "HSE06, without phonons or spin–orbit coupling", "program": "dft", "known_error": "In our tests on 44 magnetic insulators of 3d metals, HSE06 missed the measured gap, mostly an edge of absorption, by 0.7 eV on average, and was usually too wide."}, "notes": ["Excitations within a partly filled d shell can absorb light far below this gap.", "The remaining notes are on the crystal's structure and ground state.", "r²SCAN+U can choose the wrong magnetic order, or give one to a crystal that really has none."], "caution": "The crystal's structure or ground state is in some doubt; see the notes after the results.", "structure": {"cell": {"a": 5.166, "b": 13.868, "c": 11.82}, "sites": [["Na", "8d", 0.2353, 0.2439, 0.1721], ["Na", "8d", 0.2372, 0.3753, 0.9153], ["Fe", "8d", 0.2309, 0.4904, 0.6742], ["P", "8d", 0.2008, 0.1198, 0.9132], ["O", "8d", 0.0986, 0.1061, 0.6014], ["O", "8d", 0.1651, 0.4644, 0.3498], ["O", "8d", 0.218, 0.2832, 0.3644], ["O", "8d", 0.2338, 0.3856, 0.5401], ["F", "4c", 0, 0.1036, 0.25], ["F", "4c", 0, 0.6226, 0.25]], "relaxed_in": "r²SCAN+U (U = 2.5 eV on Fe)", "starting_structure": "a calculated one from the Materials Project"}, "values": {"band_gap_eV": 3.68, "gap_type": "direct", "valence_top_at": "Γ", "conduction_bottom_at": "Γ", "least_direct_gap_eV": 3.68, "sizes_of_the_largest_moments_within_atomic_spheres_μB": {"Fe": 3.45}}, "ground_state": {"method": "r²SCAN+U", "program": "dft", "energy_above_hull_meV_per_atom": 0, "band_gap_eV": 3.04, "magnetic_order": "ferromagnetic", "kind_of_order_is_decided_in_this_method": false}, "notes_on_the_results": {"notes": ["Both edges belong to the minority spin.", "The remaining notes are on the crystal's structure and ground state.", "The magnetic order is undecided, since the lowest states are too close to rank with confidence."]}, "run_times": {"this_property": ["HSE06 single point with band energies (72 atoms, 6 k-points, bands at 6 k-points, spin-polarised): 2.2 min on 32 vCPUs (AMD EPYC)."]}}